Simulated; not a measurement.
{"formula": "Na3TiP3O9N", "space_group": "P1", "property": "electric field gradients and quadrupole couplings", "method": {"name": "r²SCAN+U (U = 1.4 eV on Ti)", "program": "dft", "known_error": "In our tests on 74 crystals, none a known magnet or with a U, 83 quadrupole couplings lay typically 10% from the measured ones, but small ones can be far off, and in four salts with nearly degenerate d orbitals Fe's Mössbauer splittings were mostly 1.6 to 3 times too large."}, "notes": ["The gradients are for atoms at rest. Vzz is the tensor's principal value of largest size. A coupling is the size of eQVzz/h, for the isotope's tabulated quadrupole moment Q (Stone, IAEA, INDC(NDS)-0833, 2021). A site's number counts its element's sites in the structure's order.", "The gradients are those of the magnetic state, whose order, uneven filling of the orbitals or slight distortion can give a site a gradient or an asymmetry that the structure's symmetry forbids. Where it makes a site's atoms differ, the largest is given. An NQR line leaves out the hyperfine field of that order, which would split it.", "The remaining notes are on the crystal's structure and ground state.", "r²SCAN+U can choose the wrong magnetic order, or give one to a crystal that really has none.", "A U can give moments to a compound with one d electron that really has none, as it does the metal SrVO₃, and VO₂, whose ions really pair.", "With a U, an order of the d orbitals can distort a crystal far more than it really does."], "caution": "Some of these results are doubtful; see the notes after them.", "structure": {"cell": {"a": 9.471, "b": 9.537, "c": 9.575, "alpha": 89.87, "beta": 89.8, "gamma": 89.92}, "sites": [["Na", "1a", 0, 0, 0], ["Na", "1a", 0.0124, 0.4884, 0.4974], ["Na", "1a", 0.108, 0.6011, 0.1005], ["Na", "1a", 0.2058, 0.8002, 0.7988], ["Na", "1a", 0.3053, 0.2982, 0.1848], ["Na", "1a", 0.4023, 0.1006, 0.8837], ["Na", "1a", 0.4975, 0.9873, 0.4884], ["Na", "1a", 0.5097, 0.5021, 0.9897], ["Na", "1a", 0.6087, 0.3842, 0.3879], ["Na", "1a", 0.7059, 0.1874, 0.6834], ["Na", "1a", 0.8041, 0.6882, 0.3003], ["Na", "1a", 0.898, 0.8865, 0.5984], ["Ti", "1a", 0.0856, 0.0748, 0.4161], ["Ti", "1a", 0.424, 0.5747, 0.5721], ["Ti", "1a", 0.5865, 0.9143, 0.072], ["Ti", "1a", 0.9229, 0.4139, 0.9138], ["P", "1a", 0.092, 0.157, 0.7427], ["P", "1a", 0.1675, 0.747, 0.4027], ["P", "1a", 0.2516, 0.4051, 0.824], ["P", "1a", 0.2568, 0.9062, 0.1576], ["P", "1a", 0.3402, 0.2455, 0.5798], ["P", "1a", 0.4161, 0.6584, 0.2451], ["P", "1a", 0.5899, 0.8272, 0.744], ["P", "1a", 0.6704, 0.2418, 0.0821], ["P", "1a", 0.7536, 0.5792, 0.6577], ["P", "1a", 0.7553, 0.078, 0.3271], ["P", "1a", 0.8383, 0.741, 0.9024], ["P", "1a", 0.9178, 0.3253, 0.2415], ["O", "1a", 0.0005, 0.3663, 0.1113], ["O", "1a", 0.0098, 0.1147, 0.6123], ["O", "1a", 0.0229, 0.2615, 0.3467], ["O", "1a", 0.0482, 0.6865, 0.3191], ["O", "1a", 0.1175, 0.4823, 0.8701], ["O", "1a", 0.1284, 0.8808, 0.4826], ["O", "1a", 0.1543, 0.0136, 0.2183], ["O", "1a", 0.1789, 0.0405, 0.8051], ["O", "1a", 0.1914, 0.8235, 0.041], ["O", "1a", 0.2261, 0.6406, 0.5065], ["O", "1a", 0.2821, 0.1375, 0.4767], ["O", "1a", 0.3237, 0.3271, 0.9401], ["O", "1a", 0.332, 0.5411, 0.1819], ["O", "1a", 0.3507, 0.5152, 0.7588], ["O", "1a", 0.3757, 0.3778, 0.4981], ["O", "1a", 0.3922, 0.9833, 0.1146], ["O", "1a", 0.4595, 0.1849, 0.664], ["O", "1a", 0.4828, 0.7694, 0.6392], ["O", "1a", 0.4943, 0.6169, 0.3792], ["O", "1a", 0.5096, 0.8658, 0.8765], ["O", "1a", 0.5241, 0.7172, 0.1418], ["O", "1a", 0.5524, 0.3089, 0.1634], ["O", "1a", 0.6207, 0.5005, 0.6138], ["O", "1a", 0.6275, 0.1123, 0.9996], ["O", "1a", 0.6507, 0.9718, 0.2669], ["O", "1a", 0.6749, 0.9443, 0.6802], ["O", "1a", 0.6887, 0.1617, 0.443], ["O", "1a", 0.7353, 0.3474, 0.9781], ["O", "1a", 0.7738, 0.8465, 0.0063], ["O", "1a", 0.8213, 0.6626, 0.5419], ["O", "1a", 0.8352, 0.4422, 0.3081], ["O", "1a", 0.8565, 0.4712, 0.7186], ["O", "1a", 0.8809, 0.6112, 0.9856], ["O", "1a", 0.8886, 0.999, 0.3673], ["O", "1a", 0.9567, 0.8071, 0.8211], ["O", "1a", 0.9883, 0.2171, 0.8496], ["N", "1a", 0.2041, 0.2917, 0.6933], ["N", "1a", 0.3035, 0.7932, 0.291], ["N", "1a", 0.7044, 0.6922, 0.7906], ["N", "1a", 0.8036, 0.1924, 0.1939]], "relaxed_in": "r²SCAN+U (U = 1.4 eV on Ti)", "starting_structure": "a measured one from the Crystallography Open Database"}, "values": {"sites": {"Na1": {"Vzz_1e21_V_per_m2": -0.189, "asymmetry": 0.82, "Vzz_axis": "at 23° to its shortest bond (to O)", "isotope": "23Na", "quadrupole_coupling_size_MHz": 0.475, "highest_NQR_line_MHz": 0.263}, "Na2": {"Vzz_1e21_V_per_m2": -0.24, "asymmetry": 0.54, "Vzz_axis": "at 24° to its shortest bond (to O)", "isotope": "23Na", "quadrupole_coupling_size_MHz": 0.597, "highest_NQR_line_MHz": 0.313}, "Na3": {"Vzz_1e21_V_per_m2": -0.41, "asymmetry": 0.4, "Vzz_axis": "at 58° to its shortest bond (to O)", "isotope": "23Na", "quadrupole_coupling_size_MHz": 1.02, "highest_NQR_line_MHz": 0.525}, "Na4": {"Vzz_1e21_V_per_m2": -0.29, "asymmetry": 0.35, "Vzz_axis": "at 41° to its shortest bond (to O)", "isotope": "23Na", "quadrupole_coupling_size_MHz": 0.729, "highest_NQR_line_MHz": 0.372}, "Na5": {"Vzz_1e21_V_per_m2": -0.3, "asymmetry": 0.23, "Vzz_axis": "at 43° to its shortest bond (to O)", "isotope": "23Na", "quadrupole_coupling_size_MHz": 0.75, "highest_NQR_line_MHz": 0.378}, "Na6": {"Vzz_1e21_V_per_m2": -0.44, "asymmetry": 0.71, "Vzz_axis": "at 54° to its shortest bond (to O)", "isotope": "23Na", "quadrupole_coupling_size_MHz": 1.11, "highest_NQR_line_MHz": 0.597}, "Na7": {"Vzz_1e21_V_per_m2": 0.173, "asymmetry": 0.32, "Vzz_axis": "at 74° to its shortest bond (to O)", "isotope": "23Na", "quadrupole_coupling_size_MHz": 0.436, "highest_NQR_line_MHz": 0.222}, "Na8": {"Vzz_1e21_V_per_m2": -0.31, "asymmetry": 0.78, "Vzz_axis": "at 22° to its shortest bond (to O)", "isotope": "23Na", "quadrupole_coupling_size_MHz": 0.781, "highest_NQR_line_MHz": 0.429}, "Na9": {"Vzz_1e21_V_per_m2": -0.43, "asymmetry": 0.12, "Vzz_axis": "at 54° to its shortest bond (to O)", "isotope": "23Na", "quadrupole_coupling_size_MHz": 1.09, "highest_NQR_line_MHz": 0.545}, "Na10": {"Vzz_1e21_V_per_m2": -0.26, "asymmetry": 0.09, "Vzz_axis": "at 52° to its shortest bond (to O)", "isotope": "23Na", "quadrupole_coupling_size_MHz": 0.655, "highest_NQR_line_MHz": 0.328}, "Na11": {"Vzz_1e21_V_per_m2": -0.31, "asymmetry": 0.25, "Vzz_axis": "at 36° to its shortest bond (to O)", "isotope": "23Na", "quadrupole_coupling_size_MHz": 0.779, "highest_NQR_line_MHz": 0.394}, "Na12": {"Vzz_1e21_V_per_m2": -0.41, "asymmetry": 0.35, "Vzz_axis": "at 54° to its shortest bond (to O)", "isotope": "23Na", "quadrupole_coupling_size_MHz": 1.03, "highest_NQR_line_MHz": 0.524}, "Ti1": {"Vzz_1e21_V_per_m2": 7.31, "asymmetry": 0.17, "isotope": "49Ti", "quadrupole_coupling_size_MHz": 43.7, "highest_NQR_line_MHz": 9.33}, "Ti2": {"Vzz_1e21_V_per_m2": 7.79, "asymmetry": 0.06, "isotope": "49Ti", "quadrupole_coupling_size_MHz": 46.5, "highest_NQR_line_MHz": 9.96}, "Ti3": {"Vzz_1e21_V_per_m2": 7.1, "asymmetry": 0.15, "isotope": "49Ti", "quadrupole_coupling_size_MHz": 42.4, "highest_NQR_line_MHz": 9.07}, "Ti4": {"Vzz_1e21_V_per_m2": 7.1, "asymmetry": 0.05, "isotope": "49Ti", "quadrupole_coupling_size_MHz": 42.4, "highest_NQR_line_MHz": 9.08}, "P1": {"Vzz_1e21_V_per_m2": 4.44, "asymmetry": 0.6}, "P2": {"Vzz_1e21_V_per_m2": 4.14, "asymmetry": 0.73}, "P3": {"Vzz_1e21_V_per_m2": -3.48, "asymmetry": 0.93}, "P4": {"Vzz_1e21_V_per_m2": 4.09, "asymmetry": 0.73}, "P5": {"Vzz_1e21_V_per_m2": 4.6, "asymmetry": 0.59}, "P6": {"Vzz_1e21_V_per_m2": 3.93, "asymmetry": 0.76}, "P7": {"Vzz_1e21_V_per_m2": 4.47, "asymmetry": 0.61}, "P8": {"Vzz_1e21_V_per_m2": 3.85, "asymmetry": 0.95}, "P9": {"Vzz_1e21_V_per_m2": 4.28, "asymmetry": 0.62}, "P10": {"Vzz_1e21_V_per_m2": 4.58, "asymmetry": 0.58}, "P11": {"Vzz_1e21_V_per_m2": 3.88, "asymmetry": 0.93}, "P12": {"Vzz_1e21_V_per_m2": 4.05, "asymmetry": 0.88}, "O1": {"Vzz_1e21_V_per_m2": 8.4, "asymmetry": 0.47, "isotope": "17O", "quadrupole_coupling_size_MHz": 5.2, "highest_NQR_line_MHz": 1.5}, "O2": {"Vzz_1e21_V_per_m2": 8.24, "asymmetry": 0.29, "isotope": "17O", "quadrupole_coupling_size_MHz": 5.1, "highest_NQR_line_MHz": 1.5}, "O3": {"Vzz_1e21_V_per_m2": 8.52, "asymmetry": 0.37, "isotope": "17O", "quadrupole_coupling_size_MHz": 5.28, "highest_NQR_line_MHz": 1.54}, "O4": {"Vzz_1e21_V_per_m2": 7.9, "asymmetry": 0.09, "isotope": "17O", "quadrupole_coupling_size_MHz": 4.89, "highest_NQR_line_MHz": 1.46}, "O5": {"Vzz_1e21_V_per_m2": 8.5, "asymmetry": 0.33, "isotope": "17O", "quadrupole_coupling_size_MHz": 5.26, "highest_NQR_line_MHz": 1.55}, "O6": {"Vzz_1e21_V_per_m2": 8.46, "asymmetry": 0.32, "isotope": "17O", "quadrupole_coupling_size_MHz": 5.23, "highest_NQR_line_MHz": 1.54}, "O7": {"Vzz_1e21_V_per_m2": 8.63, "asymmetry": 0.52, "isotope": "17O", "quadrupole_coupling_size_MHz": 5.34, "highest_NQR_line_MHz": 1.53}, "O8": {"Vzz_1e21_V_per_m2": 7.84, "asymmetry": 0.11, "isotope": "17O", "quadrupole_coupling_size_MHz": 4.85, "highest_NQR_line_MHz": 1.45}, "O9": {"Vzz_1e21_V_per_m2": 7.89, "asymmetry": 0.12, "isotope": "17O", "quadrupole_coupling_size_MHz": 4.89, "highest_NQR_line_MHz": 1.46}, "O10": {"Vzz_1e21_V_per_m2": 8.58, "asymmetry": 0.51, "isotope": "17O", "quadrupole_coupling_size_MHz": 5.31, "highest_NQR_line_MHz": 1.52}, "O11": {"Vzz_1e21_V_per_m2": 8.43, "asymmetry": 0.35, "isotope": "17O", "quadrupole_coupling_size_MHz": 5.22, "highest_NQR_line_MHz": 1.53}, "O12": {"Vzz_1e21_V_per_m2": 7.82, "asymmetry": 0.13, "isotope": "17O", "quadrupole_coupling_size_MHz": 4.84, "highest_NQR_line_MHz": 1.45}, "O13": {"Vzz_1e21_V_per_m2": 7.92, "asymmetry": 0.09, "isotope": "17O", "quadrupole_coupling_size_MHz": 4.91, "highest_NQR_line_MHz": 1.47}, "O14": {"Vzz_1e21_V_per_m2": 8.56, "asymmetry": 0.34, "isotope": "17O", "quadrupole_coupling_size_MHz": 5.3, "highest_NQR_line_MHz": 1.56}, "O15": {"Vzz_1e21_V_per_m2": 8.35, "asymmetry": 0.44, "isotope": "17O", "quadrupole_coupling_size_MHz": 5.17, "highest_NQR_line_MHz": 1.5}, "O16": {"Vzz_1e21_V_per_m2": 8.45, "asymmetry": 0.33, "isotope": "17O", "quadrupole_coupling_size_MHz": 5.23, "highest_NQR_line_MHz": 1.54}, "O17": {"Vzz_1e21_V_per_m2": 7.87, "asymmetry": 0.1, "isotope": "17O", "quadrupole_coupling_size_MHz": 4.87, "highest_NQR_line_MHz": 1.46}, "O18": {"Vzz_1e21_V_per_m2": 8.45, "asymmetry": 0.33, "isotope": "17O", "quadrupole_coupling_size_MHz": 5.23, "highest_NQR_line_MHz": 1.54}, "O19": {"Vzz_1e21_V_per_m2": 8.48, "asymmetry": 0.31, "isotope": "17O", "quadrupole_coupling_size_MHz": 5.25, "highest_NQR_line_MHz": 1.55}, "O20": {"Vzz_1e21_V_per_m2": 8.35, "asymmetry": 0.41, "isotope": "17O", "quadrupole_coupling_size_MHz": 5.17, "highest_NQR_line_MHz": 1.5}, "O21": {"Vzz_1e21_V_per_m2": 8.66, "asymmetry": 0.51, "isotope": "17O", "quadrupole_coupling_size_MHz": 5.36, "highest_NQR_line_MHz": 1.54}, "O22": {"Vzz_1e21_V_per_m2": 7.8, "asymmetry": 0.12, "isotope": "17O", "quadrupole_coupling_size_MHz": 4.83, "highest_NQR_line_MHz": 1.44}, "O23": {"Vzz_1e21_V_per_m2": 8.23, "asymmetry": 0.26, "isotope": "17O", "quadrupole_coupling_size_MHz": 5.1, "highest_NQR_line_MHz": 1.51}, "O24": {"Vzz_1e21_V_per_m2": 8.28, "asymmetry": 0.31, "isotope": "17O", "quadrupole_coupling_size_MHz": 5.13, "highest_NQR_line_MHz": 1.51}, "O25": {"Vzz_1e21_V_per_m2": 8.38, "asymmetry": 0.35, "isotope": "17O", "quadrupole_coupling_size_MHz": 5.19, "highest_NQR_line_MHz": 1.52}, "O26": {"Vzz_1e21_V_per_m2": 7.85, "asymmetry": 0.09, "isotope": "17O", "quadrupole_coupling_size_MHz": 4.86, "highest_NQR_line_MHz": 1.46}, "O27": {"Vzz_1e21_V_per_m2": 7.79, "asymmetry": 0.11, "isotope": "17O", "quadrupole_coupling_size_MHz": 4.82, "highest_NQR_line_MHz": 1.44}, "O28": {"Vzz_1e21_V_per_m2": 8.5, "asymmetry": 0.35, "isotope": "17O", "quadrupole_coupling_size_MHz": 5.26, "highest_NQR_line_MHz": 1.54}, "O29": {"Vzz_1e21_V_per_m2": 8.53, "asymmetry": 0.35, "isotope": "17O", "quadrupole_coupling_size_MHz": 5.28, "highest_NQR_line_MHz": 1.55}, "O30": {"Vzz_1e21_V_per_m2": 7.79, "asymmetry": 0.11, "isotope": "17O", "quadrupole_coupling_size_MHz": 4.82, "highest_NQR_line_MHz": 1.44}, "O31": {"Vzz_1e21_V_per_m2": 7.85, "asymmetry": 0.14, "isotope": "17O", "quadrupole_coupling_size_MHz": 4.86, "highest_NQR_line_MHz": 1.45}, "O32": {"Vzz_1e21_V_per_m2": 8.45, "asymmetry": 0.33, "isotope": "17O", "quadrupole_coupling_size_MHz": 5.23, "highest_NQR_line_MHz": 1.54}, "O33": {"Vzz_1e21_V_per_m2": 8.25, "asymmetry": 0.29, "isotope": "17O", "quadrupole_coupling_size_MHz": 5.11, "highest_NQR_line_MHz": 1.51}, "O34": {"Vzz_1e21_V_per_m2": 8.34, "asymmetry": 0.44, "isotope": "17O", "quadrupole_coupling_size_MHz": 5.16, "highest_NQR_line_MHz": 1.5}, "O35": {"Vzz_1e21_V_per_m2": 7.8, "asymmetry": 0.13, "isotope": "17O", "quadrupole_coupling_size_MHz": 4.83, "highest_NQR_line_MHz": 1.44}, "O36": {"Vzz_1e21_V_per_m2": 8.6, "asymmetry": 0.52, "isotope": "17O", "quadrupole_coupling_size_MHz": 5.32, "highest_NQR_line_MHz": 1.52}, "N1": {"Vzz_1e21_V_per_m2": -7.78, "asymmetry": 0.03, "isotope": "14N", "quadrupole_coupling_size_MHz": 3.85, "highest_NQR_line_MHz": 2.92}, "N2": {"Vzz_1e21_V_per_m2": -7.75, "asymmetry": 0.01, "isotope": "14N", "quadrupole_coupling_size_MHz": 3.83, "highest_NQR_line_MHz": 2.88}, "N3": {"Vzz_1e21_V_per_m2": -7.8, "asymmetry": 0.01, "isotope": "14N", "quadrupole_coupling_size_MHz": 3.85, "highest_NQR_line_MHz": 2.9}, "N4": {"Vzz_1e21_V_per_m2": -7.83, "asymmetry": 0.02, "isotope": "14N", "quadrupole_coupling_size_MHz": 3.87, "highest_NQR_line_MHz": 2.92}}}, "ground_state": {"method": "r²SCAN+U", "program": "dft", "energy_above_hull_meV_per_atom": 0, "magnetic_order": "ferromagnetic", "kind_of_order_is_decided_in_this_method": false}, "notes_on_the_results": {"notes": ["Where the asymmetry is near 1, Vzz's sign and axis say little.", "The remaining notes are on the crystal's structure and ground state.", "The crystal's relaxation began in space group P2_13 with 68 atoms in the primitive cell, and didn't keep that symmetry.", "The magnetic order is undecided, since the lowest states are too close to rank with confidence.", "The gap depends on the order: in r²SCAN+U and on the same k-points, another state, with opposed spins and no net moment, has a gap that is 0.05 eV wider.", "The electrons with a U may settle in several states, and this is the lowest that a search found in this cell."]}, "run_times": {"this_property": ["r²SCAN+U single point with electric field gradients (68 atoms, 48 k-points, spin-polarised): 6.7 min on 16 vCPUs (AMD EPYC)."]}}